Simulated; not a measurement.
{"formula": "Ne", "space_group": "Fm-3m", "property": "Bader charges", "method": {"name": "r²SCAN+rVV10, with Bader's analysis of the density", "program": "our DFT code", "known_error": "In our tests on over 100 crystals, our DFT code's and VASP's mean charges of an element differed by 0.01 e in the median, and by about 0.3 e at most, in perchlorates, where our DFT code's match a calculation with all the electrons."}, "notes": ["A Bader charge is not an oxidation state: in a salt it's usually smaller, and in an alloy it also counts how the atoms share the space.", "Our own script averages the atoms' charges, and gives any maximum of the density on a bond between two like atoms of a non-metal or metalloid to those atoms.", "The remaining notes are on the crystal's structure and ground state.", "In a crystal of molecules, the gap in r²SCAN+rVV10 was typically 35 to 45% narrower than by G₀W₀ in our tests."], "caution": "The crystal's structure or ground state is in some doubt; see the notes after the results.", "values": {"mean_charges_e": {"Ne": 0.0}, "mean_basin_volumes_Å3": {"Ne": 16.0}}, "structure": {"cell": {"a": 4.025}, "sites": [["Ne", "4a", 0, 0, 0]], "relaxed_in": "r²SCAN+rVV10", "starting_structure": "a measured one from the Crystallography Open Database"}, "ground_state": {"method": "r²SCAN+rVV10", "program": "our DFT code", "energy_above_hull_meV_per_atom": 0, "magnetic_order": "none"}, "notes_on_the_results": {"notes": ["The remaining notes are on the crystal's structure and ground state.", "Its volume ends 26% smaller and its cell's a ends 10% shorter than in the measured structure from which it began. The calculation leaves out thermal and zero-point expansion."]}, "run_times": {"this_property": ["Our DFT code, r²SCAN+rVV10 single point with Bader charges (1 atom, 13×13×13 k-mesh): 2 s on 4 vCPUs (Intel Xeon)."]}}